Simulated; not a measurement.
{"formula": "KCeTiO4", "space_group": "P4/nmm", "property": "relaxed structure and formation energy", "method": {"name": "r²SCAN+U (U = 1 eV on Ce and 1.4 eV on Ti)", "program": "dft", "known_error": "On oxides and halides of Ce and uranium in our tests, it missed measured formation enthalpies by 0.04 eV per atom on average."}, "notes": ["A learned potential took the relaxation's first steps, and DFT finished it. No distortion of lower symmetry was looked for, except any that an order of spins or orbitals brings, so the crystal may be unstable against one.", "The hull is built from a list of measured and predicted phases of these elements, in the same method. Most of those were relaxed by a learned potential and then loosely by DFT, which in a few left the potential's cell as it was.", "The energies of the metals with a U, and of O₂, F₂ and Cl₂, each have a shift that is fitted to measured formation enthalpies.", "A label such as O1 counts that element's sites, in the structure's order.", "The formation energy is relative to bcc K, Ce's fitted energy, Ti's fitted energy and O₂'s fitted energy.", "In our tests on UO₂, CeO₂ and CeF₃, the gap in r²SCAN+U was about 1 to 3 eV too narrow (against the measured gaps in Chen and Kaltsoyannis, J. Phys. Chem. C 126, 11426, 2022; Lukens et al., Chemical Science, 2023; and Itoh et al., Journal of Luminescence, 2009).", "r²SCAN+U can choose the wrong magnetic order, or give one to a crystal that really has none."], "caution": "Some of these results are doubtful; see the notes after them.", "structure": {"origin_choice": 2, "cell": {"a": 3.824, "c": 13.462}, "sites": [["K", "2c", 0.25, 0.25, 0.0923], ["Ce", "2c", 0.25, 0.25, 0.3958], ["Ti", "2c", 0.25, 0.25, 0.7572], ["O", "2c", 0.25, 0.25, 0.5677], ["O", "2c", 0.25, 0.25, 0.8869], ["O", "4f", 0.75, 0.25, 0.2744]], "relaxed_in": "r²SCAN+U (U = 1 eV on Ce and 1.4 eV on Ti)", "before_relaxation": {"source": "a calculated one, made by putting other elements into a structure from the Materials Project or the Crystallography Open Database and relaxing it with the learned potential PET-OMat", "space_group": "P4/nmm", "origin_choice": 2, "cell": {"a": 3.868, "c": 13.457}, "sites": [["K", "2c", 0.25, 0.25, 0.0935], ["Ce", "2c", 0.25, 0.25, 0.3973], ["Ti", "2c", 0.25, 0.25, 0.7509], ["O", "2c", 0.25, 0.25, 0.5634], ["O", "2c", 0.25, 0.25, 0.8823], ["O", "4f", 0.75, 0.25, 0.2816]]}}, "values": {"formation_energy_eV_per_atom": -3.277, "energy_above_hull_meV_per_atom": 0, "band_gap_eV": 0.3, "gap_is_direct": true, "least_direct_gap_eV": 0.3, "density_g_per_cm3": 4.91, "volume_Å3_per_atom": 14.06, "magnetic_order": "ferromagnetic", "kind_of_order_is_decided_in_this_method": false, "net_moment_μB_per_formula_unit": 1.0, "dimensions_of_bonding": 3, "is_polar": false, "nearest_neighbours_Å": {"Ti–O": 1.75, "Ce–O": 2.32, "K–O": 2.72}, "neighbours": {"K": "9 O (4 at 2.72, 1 at 2.77 and 4 at 3.11 Å)", "Ce": "9 O (1 at 2.32, 4 at 2.51 and 4 at 2.75 Å)", "Ti": "6 O (1 at 1.75, 4 at 1.96 and 1 at 2.55 Å)", "O1": "5 Ce (1 at 2.32 and 4 at 2.75 Å) and 1 Ti at 2.55 Å", "O2": "1 Ti at 1.75 Å and 5 K (4 at 2.72 and 1 at 2.77 Å)", "O3": "2 Ti at 1.96 Å (155° apart), 2 Ce at 2.51 Å and 2 K at 3.11 Å"}, "shortest_distances_of_other_pairs_Å": {"K–Ti": 3.38, "Ce–Ti": 3.4, "K–K": 3.67, "Ce–Ce": 3.82, "Ti–Ti": 3.82}, "lowest_mixture_of_other_formulas": [{"formula": "Ce2TiO5", "space_group": "Pnma", "share_of_atoms": 0.571, "formation_energy_eV_per_atom": -3.721, "structure_is_from": "the Materials Project"}, {"formula": "K2TiO3", "space_group": "Cmcm", "share_of_atoms": 0.429, "formation_energy_eV_per_atom": -2.654, "structure_is_from": "the Materials Project"}], "energy_above_that_mixture_meV_per_atom": -13}, "notes_on_the_results": {"notes": ["The lowest orders that were compared lie within 1 meV per magnetic atom of each other, so in this method the crystal would order only below about 10 K, if at all, unless other pairs of spins couple more strongly.", "Through its 9 O, Ce shares faces with 4 Ce and 4 Ti, edges with 4 Ce, and corners with 4 Ce and 1 Ti. Through its 6 O, Ti shares faces with 4 Ce, and corners with 1 Ce and 4 Ti (Ti–O–Ti 155°). That count leaves out K.", "Another structure of this formula, one built by analogy with a form of KNdTiO₄, in space group Pbcm, lies 1 meV per atom below the crystal, which counts as a tie, and has nearly the same volume.", "The relaxed crystal is itself among the listed phases, one built by analogy with a form of KLaTiO₄.", "The magnetic order is undecided, since the lowest states are too close to rank with confidence.", "An order of the f orbitals strains the crystal by up to 0.3%, which is averaged out in the structure that is given.", "Occupations of the f and d shells' natural orbitals, out of 1 for each spin, with U = 1 eV on Ce and 1.4 eV on Ti: Ce, majority 0.99, 0.02 × 4, 0.01 × 2 and minority 0.02 × 4, 0.01 × 3; Ti, 0.30, 0.27, 0.21 × 2, 0.15 in both spins.", "The electrons with a U may settle in several states, and this is the lowest that a search found in this cell. The orbitals with a U have less symmetry than the starting structure, and the atoms were free to follow. The moment on Ce is the spin alone, without the orbital moment, which opposes the spin and is usually larger.", "The band gap is direct, at Z. Both edges of the gap belong to the majority spin. The valence bands are as high at Γ, to within 0.01 eV."]}, "run_times": {"relaxation_and_ground_state": ["r²SCAN+U single point, 17 runs: from 15 s (14 atoms, 50 k-points, spin-polarised) to 1.7 min (28 atoms, 32 k-points, spin-polarised, light settings) on 4 vCPUs, summing to 17 min.", "r²SCAN+U single point, 6 runs (spin-polarised): from 29 s (28 atoms, 50 k-points, light settings) to 57 s (14 atoms, 256 k-points) on 16 vCPUs, summing to 4.5 min.", "r²SCAN+U search for the lowest filling of the orbitals, 3 runs (14 atoms, 16 k-points, spin-polarised, light settings): 19 s to 3.1 min each on 4 vCPUs (Intel Xeon), summing to 3.8 min.", "r²SCAN+U relaxation, 5 runs (spin-polarised): from 57 s (14 atoms, 196 k-points, 2 steps) to 3.2 min (14 atoms, 196 k-points, 11 steps) on 16 vCPUs, summing to 8.4 min.", "r²SCAN+U single point with band energies, 2 runs (14 atoms, 196 k-points, spin-polarised): 33 s (bands at 17 k-points) and 34 s (bands at 131 k-points) on 16 vCPUs.", "Together these used 5.2 vCPU-hours."]}}